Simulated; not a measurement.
{"reaction": "GaH2(OMe) → GaH2 + OMe", "what": "Loss of OMe from dihydrido(methoxo)gallium as a radical, in the gas", "ligands": {"OMe": "methoxo"}, "about": "Each species is calculated as one uncharged molecule in vacuum, in its lowest form found, whatever its form in a real solid, liquid or vapour. Molecules are chosen to fill series, and some have never been made.", "series": ["Loss of OMe from MH2(OMe) as a radical, in the gas", "Loss of X from GaH2X as a radical, in the gas", "Loss of OMe from Ga(OMe)Z2 as a radical, in the gas"], "method": {"program": "The DFT code, in Gaussian basis sets, with all electrons and scalar relativity (X2C).", "structures": "Shapes, conformers and spins were searched with the learned potential OrbMol-v2. The lowest few of each spin were then relaxed in PBE0-D3(BJ), which also gave the harmonic vibrations. That used x2c-TZVPPall on C and H, and the energies' basis on other atoms.", "energies": "Single points on those structures, each with a search for lower electronic states, in x2c-TZVPPall (quadruple zeta from K on) with added diffuse functions, and with no counterpoise correction. Open shells are unrestricted, and so is a singlet where that lowers it. Each species has the spin that is lowest in ωB97M-V, which is the main method. ωB97M(2) is a double hybrid.", "CCSD(T)": "On restricted Hartree–Fock orbitals, in x2c-TZVPPall, plus MP2's change on going to x2c-QZVPPall with added diffuse functions. Hf to Hg instead have cc-pwCVTZ-PP and cc-pwCVQZ-PP, with core potentials. The valence is correlated, with any shells just under it, and the rest is frozen. It isn't extrapolated to a complete basis.", "thermal_terms": "An ideal gas at 1 bar, of rigid rotors with PBE0-D3(BJ)'s unscaled harmonic vibrations. The entropy of modes under about 100 cm⁻¹ is damped by Grimme's formula. Only one conformer counts, so entropies and free energies of floppy molecules are rough. All the methods share these terms, and the spin–orbit shift.", "charges_and_bond_orders": "Intrinsic charges and spin populations come from the DFT code's own form of intrinsic atomic orbitals, and bond orders are Wiberg–Mayer indices in similar orbitals.", "spin_orbit_coupling": "Only degenerate radicals' first-order lowering is counted, from their PBE0 orbitals, or for a free atom from the DFT code's built-in PBE atom."}, "check_against_measurements": "This reaction counts as unchecked, as the check had too few cases like it. On 36 measured main-group bond enthalpies (nearly all to H, halogens or alkyls, and none of them to Ga or In), ωB97M-V is off by a mean of 10 kJ/mol (3.1%), and passes the marks that were set beforehand.", "check_of_the_search": "Of 139 random reactions that were searched again, with 2.5 times the effort and other random starts, 0 of 263 species and 2 of 32 saddles came out over 4 kJ/mol lower. The largest fall in a barrier was 41 kJ/mol (13%). The reaction enthalpies moved by a mean of 0.1 kJ/mol (0.04%). That leaves out 1 whose repeat hadn't ended.", "products_less_reactants": {"enthalpy_at_298_K_kJ_per_mol": {"ωB97M-V": 385.3, "PBE0-D3(BJ)": 371.3, "r²SCAN-D4": 370.7, "ωB97M(2)": 398.5, "CCSD(T)": 402.8}, "agreement": "The 5 values agree on its sign. They span 32 kJ/mol, or 8% of ωB97M-V's.", "its_parts_kJ_per_mol": {"ωB97M-V electronic energy": 404.1, "spin–orbit shift": -0.8, "PBE0-D3(BJ) zero-point energy": -22.9, "heating to 298 K": 4.9}, "PBE0-D3(BJ)_entropy_at_298_K_J_per_mol_K": 155, "ωB97M-V_Gibbs_energy_at_1_bar_kJ_per_mol": {"298 K": 339, "500 K": 307, "700 K": 276}, "D3(BJ)_dispersion's_part_of_PBE0's_value_kJ_per_mol": 4.1}, "the_broken_bond_in_PBE0-D3(BJ)": {"ligand": "OMe", "distances_Å": {"Ga–O": 1.775}, "bond_order": 0.9, "relaxed_force_constant_N_per_m": 376, "ligand's_intrinsic_charge_e": -0.43, "ligand's_Bader_charge_e": -0.65, "electronic_energy_to_part_the_unrelaxed_fragments_kJ_per_mol": 399, "their_relaxation_afterwards_kJ_per_mol": {"the rest": -5, "the ligand": -5}}, "ceilings_on_the_rate": {"method": "A rough ceiling, as no path was searched: the equilibrium constant, times the rate at which the two products would rejoin if every collision of hard spheres 5 Å across did so, and at most kT/h. A barrier to rejoining, a change of spin or the need to line up makes the real rate lower, perhaps by powers of ten. It's the forward rate alone, in the high-pressure limit, so a small molecule at a reactor's pressure can be far slower, and a surface far faster. The rates aren't checked against measurements, and an error of 10 kJ/mol changes one 8-fold at 300 °C. The methods share their entropies, whose error can be tenfold too, and isn't in the spread.", "200 °C": {"log10_of_the_rate_per_s": {"ωB97M-V": -24.5, "PBE0-D3(BJ)": -22.9, "r²SCAN-D4": -22.9, "ωB97M(2)": -25.9, "CCSD(T)": -26.4}, "spread_across_methods_in_powers_of_ten": 3.5, "in_ωB97M-V": {"set_by": "the products' parting", "ΔH_kJ_per_mol": 385, "log10_of_the_prefactor_of_exp(−ΔH/RT)_per_s": 18.0}}, "300 °C": {"log10_of_the_rate_per_s": {"ωB97M-V": -17.1, "PBE0-D3(BJ)": -15.8, "r²SCAN-D4": -15.7, "ωB97M(2)": -18.3, "CCSD(T)": -18.7}, "spread_across_methods_in_powers_of_ten": 2.9, "in_ωB97M-V": {"set_by": "the products' parting", "ΔH_kJ_per_mol": 384, "log10_of_the_prefactor_of_exp(−ΔH/RT)_per_s": 18.0}}, "400 °C": {"log10_of_the_rate_per_s": {"ωB97M-V": -11.9, "PBE0-D3(BJ)": -10.8, "r²SCAN-D4": -10.8, "ωB97M(2)": -12.9, "CCSD(T)": -13.3}, "spread_across_methods_in_powers_of_ten": 2.5, "in_ωB97M-V": {"set_by": "the products' parting", "ΔH_kJ_per_mol": 384, "log10_of_the_prefactor_of_exp(−ΔH/RT)_per_s": 17.9}}}, "species": [{"species": "GaH2(OMe)", "name": "dihydrido(methoxo)gallium", "formula": "CH5GaO", "spin": "singlet", "starts_relaxed": {"by the learned potential": 24, "by DFT, until clearly higher": 3}, "in_PBE0-D3(BJ)": {"bonds_to_the_centre": [{"ligand": "H", "count": 1, "distances_Å": {"Ga–H": 1.549}, "bond_order": 0.91, "relaxed_force_constant_N_per_m": 231, "ligand's_intrinsic_charge_e": -0.17}, {"ligand": "H", "count": 1, "distances_Å": {"Ga–H": 1.539}, "bond_order": 0.94, "relaxed_force_constant_N_per_m": 242, "ligand's_intrinsic_charge_e": -0.15}, {"ligand": "OMe", "count": 1, "distances_Å": {"Ga–O": 1.775}, "bond_order": 0.9, "relaxed_force_constant_N_per_m": 376, "ligand's_intrinsic_charge_e": -0.43}], "angles_degrees": {"H–Ga–H": [131], "H–Ga–O": [114, 115]}, "centre's_charge_e": {"intrinsic": 0.75, "Bader": 1.38}, "dipole_moment_D": 1.14, "highest_filled_level_eV": -7.87, "orbital_gap_eV": 6.61, "zero_point_energy_kJ_per_mol": 144.8, "entropy_at_298_K_J_per_mol_K": 303, "strongest_harmonic_infrared_bands_[cm⁻¹,km/mol]": [[623, 196], [722, 108], [1133, 171], [1997, 117], [2045, 139]], "atoms_Å": "Ga 0.000 0.000 0.000; H -0.509 -1.209 0.824; H -0.741 0.952 -0.955; C 2.590 -0.380 0.994; O 1.729 0.363 0.172; H 3.040 0.272 1.749; H 3.400 -0.810 0.395; H 2.083 -1.201 1.516"}}, {"species": "GaH2", "name": "gallium dihydride", "formula": "H2Ga", "spin": "doublet", "⟨S²⟩_in_ωB97M-V": 0.752, "starts_relaxed": {"by the learned potential": 8, "by DFT, until clearly higher": 3}, "in_PBE0-D3(BJ)": {"bonds_to_the_centre": [{"ligand": "H", "count": 2, "distances_Å": {"Ga–H": 1.58}, "bond_order": 0.95, "relaxed_force_constant_N_per_m": 196, "ligand's_intrinsic_charge_e": -0.14}], "angles_degrees": {"H–Ga–H": [121]}, "centre's_charge_e": {"intrinsic": 0.29, "Bader": 0.75}, "centre's_intrinsic_spin_population": 0.84, "dipole_moment_D": 0.19, "highest_filled_level_eV": -5.59, "orbital_gap_eV": 3.2, "zero_point_energy_kJ_per_mol": 26.4, "entropy_at_298_K_J_per_mol_K": 225, "strongest_harmonic_infrared_bands_[cm⁻¹,km/mol]": [[737, 116], [1803, 93], [1872, 370]], "atoms_Å": "Ga 0.000 0.000 0.000; H -1.482 -0.367 0.408; H 0.833 -0.936 -0.963"}}, {"species": "OMe", "name": "methoxyl radical", "formula": "CH3O", "smiles": "C[O]", "spin": "doublet", "⟨S²⟩_in_ωB97M-V": 0.754}], "run_times": ["search over shapes, conformers and spins, with the learned potential OrbMol-v2, 3 runs (3 to 8 atoms): 16 to 20 s each on 4 vCPUs (AMD EPYC, Intel Xeon).", "PBE0-D3(BJ) relaxations and vibrations, in the DFT code, 3 runs (3 to 8 atoms): 26 to 187 s each on 4 vCPUs (AMD EPYC).", "single points in four functionals, with PBE0's charges and bond orders, in the DFT code, 3 runs (3 to 8 atoms): 17 to 42 s each on 4 vCPUs (AMD EPYC).", "CCSD(T) in a triple-zeta basis, and MP2 in a quadruple-zeta one, in the DFT code (8 atoms): 20 s on 8 vCPUs (AMD EPYC).", "CCSD(T) in a triple-zeta basis, and MP2 in a quadruple-zeta one, in the DFT code, 2 runs (3 to 5 atoms): 11 to 16 s each on 4 vCPUs (AMD EPYC).", "PBE0-D3(BJ) single points of the two unrelaxed fragments, in the DFT code (3 atoms): 7 s on 4 vCPUs (AMD EPYC)."]}